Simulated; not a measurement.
{"formula": "InVO4", "space_group": "Cmcm", "property": "relaxed structure and ground state", "method": {"name": "rev-vdW-DF2", "program": "VASP 6.6.1", "in_general": "The crystal is relaxed with density functional theory in VASP, a plane-wave PAW code, using rev-vdW-DF2, a nonlocal van der Waals functional, with spin. DFT starts from a learned potential's guess (PET-MAD or PET-OMat) where that lies near the starting structure, and from the starting structure too where the guess goes far. A few collinear magnetic orders are tried wherever a moment survives, and the relaxation keeps the starting symmetry unless such an order lowers it. All this is at 0 K, for perfectly ordered crystals, without zero-point energy, spin–orbit coupling or a Hubbard U. VASP gives the energies, forces and stresses, and our own optimiser moves the atoms and the cell, with the stress corrected for the finite cutoff."}, "values": {"volume_Å3_per_atom": 13.71, "density_g_per_cm3": 4.64, "formation_energy_eV_per_atom": -2.17, "band_gap_eV": 3.03, "least_direct_gap_eV": 3.03, "magnetic_order": "none"}, "structure": {"cell": {"a": 5.781, "b": 8.54, "c": 6.665}, "sites": [["In", "4a", 0, 0, 0], ["V", "4c", 0, 0.3614, 0.25], ["O", "8f", 0, 0.2497, 0.0445], ["O", "8g", 0.2434, 0.9772, 0.25]], "relaxed_in": "rev-vdW-DF2", "starting_structure": "a measured one from the Crystallography Open Database", "before_relaxation": {"space_group": "Cmcm", "cell": {"a": 5.765, "b": 8.542, "c": 6.592}, "sites": [["In", "4a", 0, 0, 0], ["V", "4c", 0, 0.3626, 0.25], ["O", "8f", 0, 0.2503, 0.0434], ["O", "8g", 0.2407, 0.9787, 0.25]]}}, "measured": ["Measured at an unlisted temperature: a = 5.765 Å, b = 8.542 Å and c = 6.592 Å (Touboul and Tolédano, Acta Crystallographica B 36, 240, 1980; COD 2106117). The relaxed volume is 1.4% larger. In the measured cell, the relaxed fractional coordinates put every atom within 0.02 Å of its measured place."], "notes_on_the_results": {"notes": ["Relaxed InVO₄: space group Cmcm, 12 atoms in the primitive cell, 13.71 Å³ per atom, 4.64 g/cm³", "Neighbours: In has 6 O (2 at 2.15 and 4 at 2.19 Å) [InO₆ octahedron, angles 80 to 100°]. V has 4 O (2 at 1.67 and 2 at 1.78 Å) [VO₄ tetrahedron]. O1 has 1 V at 1.67 Å and 1 In at 2.15 Å (V–O–In 133°). O2 has 1 V at 1.78 Å and 2 In at 2.19 Å. The shortest In–In distance is 3.33 Å and In–V 3.51 Å.", "Formation energy: −2.170 eV per atom, from tetragonal In (space group I4/mmm), bcc V (space group Im-3m) and O₂ molecules.", "Magnetism: no moments survive from a start with parallel spins.", "Band gap (rev-vdW-DF2): 3.03 eV, direct, at the zone-boundary point k = (0, 1, 0). Here k is in the reciprocal axes of the conventional cell."]}, "run_times": {"this_calculation": ["VASP, rev-vdW-DF2 single point, 2 runs (12 atoms): 88 s (144 k-points) and 1.9 min (32 k-points, spin-polarised, light settings) on 16 vCPUs (AMD EPYC).", "The learned potential PET-OMat, finite-difference Hessian to precondition DFT's relaxation (12 atoms): 9 s on 4 vCPUs (Intel Xeon).", "VASP, rev-vdW-DF2 relaxation (12 atoms, 32 k-points, 4 steps): 3.2 min on 16 vCPUs (AMD EPYC).", "VASP, rev-vdW-DF2 single point with band energies (12 atoms, 60 k-points, bands at 89 k-points): 3.3 min on 16 vCPUs (Intel Xeon).", "Together these used 2.7 vCPU-hours."]}}